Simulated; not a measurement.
{"formula": "C16H12O5S", "space_group": "P-1", "property": "effective masses", "method": {"name": "r²SCAN+rVV10 without spin–orbit coupling or phonons, as the bare bands' conductivity masses, averaged over each edge's carriers at 300 K", "program": "The DFT code and BoltzTraP2 26.3.1"}, "notes": ["A carrier's mass is the harmonic mean over directions.", "The distance to the next band is the least at one k-point, among the states within 0.1 eV of the edge.", "A density-of-states mass gives the effective density of states at 300 K, and can lie under the conductivity mass where a band isn't parabolic.", "Values are capped at 50 mₑ. A heavier mass is only rough, and the interpolation's noise can make it far too light.", "Coordinates of k are in the reciprocal axes of the conventional cell.", "The remaining notes are on the crystal's structure and ground state.", "In a crystal of molecules, the gap in r²SCAN+rVV10 was typically 35 to 45% narrower than by G₀W₀ in our tests."], "structure": {"cell": {"a": 7.303, "b": 8.649, "c": 11.125, "alpha": 88.65, "beta": 72.21, "gamma": 80.06}, "sites": [["C", "2i", 0.025, 0.1551, 0.3681], ["C", "2i", 0.0472, 0.0203, 0.8145], ["C", "2i", 0.1277, 0.0361, 0.1568], ["C", "2i", 0.1479, 0.9041, 0.604], ["C", "2i", 0.15, 0.5909, 0.3121], ["C", "2i", 0.1605, 0.1253, 0.2486], ["C", "2i", 0.1852, 0.9892, 0.6958], ["C", "2i", 0.2123, 0.5233, 0.1824], ["C", "2i", 0.215, 0.5881, 0.8652], ["C", "2i", 0.2334, 0.5322, 0.9802], ["C", "2i", 0.307, 0.3785, 0.1302], ["C", "2i", 0.2967, 0.478, 0.7677], ["C", "2i", 0.3235, 0.3808, 0.9981], ["C", "2i", 0.3919, 0.3274, 0.7829], ["C", "2i", 0.3847, 0.343, 0.5848], ["C", "2i", 0.4086, 0.2723, 0.8963], ["H", "2i", 0.0164, 0.5508, 0.3687], ["H", "2i", 0.0561, 0.2232, 0.4377], ["H", "2i", 0.0765, 0.0889, 0.8847], ["H", "2i", 0.1476, 0.7067, 0.8534], ["H", "2i", 0.1222, 0.7188, 0.31], ["H", "2i", 0.2617, 0.5528, 0.3578], ["H", "2i", 0.2365, 0.0115, 0.0649], ["H", "2i", 0.2533, 0.883, 0.5107], ["H", "2i", 0.3228, 0.0306, 0.6758], ["H", "2i", 0.2629, 0.2903, 0.5761], ["H", "2i", 0.4825, 0.1553, 0.9057], ["H", "2i", 0.5079, 0.6494, 0.5065], ["O", "2i", 0.1674, 0.6178, 0.092], ["O", "2i", 0.3105, 0.4972, 0.6429], ["O", "2i", 0.3951, 0.2626, 0.3268], ["O", "2i", 0.4738, 0.2516, 0.667], ["O", "2i", 0.4711, 0.8888, 0.8789], ["S", "2i", 0.3711, 0.214, 0.21]], "relaxed_in": "r²SCAN+rVV10", "starting_structure": "a measured one from the Crystallography Open Database"}, "values": {"electron_mass_mₑ": 18, "electron_masses_by_direction_mₑ": {"at 18° from [11−1]": 8.4, "at 15° from [011]": 29, "at 16° from a": "over 50"}, "electron_density_of_states_mass_mₑ": 12, "effective_density_of_conduction_states_at_300_K_per_cm3": 1e+21, "conduction_bottom_at": "zone-boundary point k = (0.5, 0.5, 0.5)", "distance_to_the_next_conduction_band_eV": 0.02, "hole_mass_mₑ": 4.9, "hole_masses_by_direction_mₑ": {"at 6° from c": 2.6, "at 12° from the normal to the bc plane": 4.3, "normal to the ac plane": "over 50"}, "hole_density_of_states_mass_mₑ": 5.9, "effective_density_of_valence_states_at_300_K_per_cm3": 3.6e+20, "valence_top_at": "zone-boundary point k = (0, 0.5, −0.5)", "distance_to_the_next_valence_band_eV": 0.22}, "ground_state": {"method": "r²SCAN+rVV10", "program": "dft", "energy_above_hull_meV_per_atom": 279, "magnetic_order": "none"}, "notes_on_the_results": {"notes": ["Electrons, whose edge lies at the zone-boundary point k = (0.5, 0.5, 0.5): 8.41 mₑ at 18° from [11−1], 28.6 at 15° from [011] and 77 at 16° from a, with a harmonic mean of 18.0. Their density-of-states mass, with all bands and valleys, is 12.0 mₑ. At the edge's own wavevector, the next band lies 0.10 eV higher. Among the states within 0.1 eV of the edge, that vertical distance falls to about 0.02 eV.", "Holes, whose edge lies at the zone-boundary point k = (0, 0.5, −0.5): 2.62 mₑ at 6° from c, 4.30 at 12° from the normal to the bc plane and 450 normal to the ac plane, with a harmonic mean of 4.87. Their density-of-states mass, with all bands and valleys, is 5.87 mₑ. At the edge's own wavevector, the next band lies 0.48 eV lower. Among the states within 0.1 eV of the edge, that vertical distance falls to about 0.22 eV."], "on_the_method": {"known_error": "We have no test on crystals of molecules or on bands as narrow as its electrons' and holes', whose masses depend strongly on the functional, and whose real carriers often hop as small polarons."}}, "run_times": {"this_property": ["r²SCAN+rVV10 single point with band energies, 5 runs (68 atoms, 18 k-points): from 15 s (bands at 46 k-points) to 2.2 min (bands at 320 k-points) on 16 vCPUs, summing to 4.3 min.", "BoltzTraP2, band interpolation and Boltzmann transport (68 atoms, 5 bands, 306 irreducible k-points): 3 s on 4 vCPUs (AMD EPYC).", "Together these used 70 vCPU-minutes."]}}